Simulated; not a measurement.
{"formula": "Rb4CuSi2O7", "space_group": "P-1", "property": "Bader charges", "method": {"name": "r²SCAN+U (U = 3 eV on Cu), with Bader's analysis of the density", "program": "our DFT code", "known_error": "In our tests on over 100 crystals, our DFT code's and VASP's mean charges of an element differed by 0.01 e in the median, and by about 0.3 e at most, in perchlorates, where our DFT code's match a calculation with all the electrons."}, "notes": ["Sites are numbered by element in the order of the structure's list, and are given only where an element's atoms differ by 0.05 e or more.", "A Bader charge is not an oxidation state: in a salt it's usually smaller, and in an alloy it also counts how the atoms share the space.", "Our own script averages the atoms' charges, and gives any maximum of the density on a bond between two like atoms of a non-metal or metalloid to those atoms.", "The remaining notes are on the crystal's structure and ground state.", "In our tests on ten oxides and oxychlorides of divalent Cu, the gap in r²SCAN with a U missed measured ones by 0.4 eV on average, and was from 1.0 too narrow to 0.4 too wide.", "r²SCAN+U can choose the wrong magnetic order, or give one to a crystal that really has none."], "structure": {"cell": {"a": 6.283, "b": 7.119, "c": 7.154, "alpha": 114.49, "beta": 100.52, "gamma": 107.75}, "sites": [["Rb", "2i", 0.1809, 0.4211, 0.7792], ["Rb", "2i", 0.4345, 0.9564, 0.723], ["Cu", "1a", 0, 0, 0], ["Si", "2i", 0.2825, 0.4203, 0.2751], ["O", "1h", 0.5, 0.5, 0.5], ["O", "2i", 0.0251, 0.2605, 0.2676], ["O", "2i", 0.2952, 0.6419, 0.2626], ["O", "2i", 0.3136, 0.2299, 0.0641]], "relaxed_in": "r²SCAN+U (U = 3 eV on Cu)", "starting_structure": "a calculated one from the Materials Project"}, "values": {"mean_charges_e": {"Rb": 0.86, "Cu": 1.06, "Si": 3.29, "O": -1.59}, "charges_of_unlike_sites_e": {"O1": -1.72, "O2": -1.52, "O3": -1.64, "O4": -1.52}, "mean_basin_volumes_Å3": {"Rb": 26.3, "Cu": 14.7, "Si": 2.9, "O": 17.9}}, "ground_state": {"method": "r²SCAN+U", "program": "our DFT code", "energy_above_hull_meV_per_atom": 0, "magnetic_order": "antiferromagnetic"}, "notes_on_the_results": {"notes": ["The basins leave out 3% of the cell, where the density is under 0.001 electrons per bohr³."]}, "run_times": {"this_property": ["Our DFT code, r²SCAN+U single point with Bader charges (28 atoms, 90 k-points, spin-polarised): 49 s on 16 vCPUs (AMD EPYC)."]}}